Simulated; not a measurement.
{"property": "binding energies and charge levels of a defect pair", "host": "wurtzite AlN", "formula": "AlN", "space_group": "P6_3mc", "defect": "Sc on a site of Al next to Sc on a site of Al", "symbol": "Sc_Al–Sc_Al", "method": "The defects' values and the gaps are calculated by DFT, and not measured. The main ones are the hybrid HSE06's, with PBE0's and r²SCAN's beside them where those were obtained. The program is the DFT code, a plane-wave PAW code, at 420 eV, with one mean-value k-point in each supercell. In every functional the cell is held at r²SCAN's lattice, and the host's sites and the distances between them are r²SCAN's. At each charge r²SCAN relaxed many starts in the small cell (sites, bonds made or broken, spins and random moves), and the best of those in the main cell. HSE06 then relaxed the best few at the charges that might be stable, with further starts where a carrier might settle on one atom. PBE0, whose gap is wider, relaxed HSE06's lowest states again. Charged cells have Kumagai and Oba's correction (Phys. Rev. B 89, 195205), by our own code, with the static permittivity. Band edges are the perfect crystal's in the same functional, a hybrid's from a coarse mesh plus r²SCAN's change to a fine one, and they aren't shifted to the measured gap. As a check of the size, r²SCAN's lowest structures were relaxed again in the large cell. There is no spin–orbit coupling, dispersion term or vibrational energy. Each run's spin is collinear and fixed. Open shells with no net spin were tried only on dangling bonds in a covalent crystal, or where some moments had turned over by themselves. Holes on separate anions were mostly tried only with parallel spins, so their net spin is undecided.", "known_error": "Against 60 measured levels of pairs, most of them in Si and none a deep one in an oxide, this method's HSE06 missed by 0.09 eV on average and by at most 0.42, so close levels or spins may be in the wrong order, and 14 of the 60 came out metastable or at or beyond a band's edge. Against 18 measured binding energies HSE06 missed by 0.21 eV on average and by at most 0.74, nearly always binding too strongly. Other functionals' values weren't checked against measurements. Levels in wide-gap oxides and nitrides are probably less sure, since they move with the share of exact exchange. The large cell moved about 95% of r²SCAN's levels and bindings by 0.09 eV or less, though it tends to move a layered host's further. Searching 61 defects again, with three times the random moves, found a lower state in HSE06 for 5 of them, by 0.2 to 0.5 eV, and at 7 of 183 stable charges.", "definitions": "The two parts are nearest neighbours of their kinds of site, and an interstitial lies beside its partner or on an atom beside it. A binding energy is the separate parts' energy less the pair's, so it's positive where they attract. At a fixed charge the parts share it in the cheapest way that their counted states allow, which may leave a hole (h⁺) or an electron (e⁻) to the crystal. At a given Fermi level each has its own stable charge, and electrons come and go at that level. A neutral defect is the lowest of its neutral state and its charged ones with their carriers given to the crystal, at the band's edge or self-trapped. Each charge has the lowest sites, shape and spin that were found for it, so a level may join states on unlike sites. Levels are thermodynamic. Stable charges, structures and unlabelled values are HSE06's. A level at or just beyond an edge is of a localised state, and may lie inside the real gap, above all where HSE06's is too narrow. Another functional's values are for the same charges, from its own valence band, and may lie outside its own gap. They're left out where no such state was obtained in it, or its lowest isn't counted. A state isn't counted if a carrier has over 30% of its weight spread on the far half of the atoms, so shallow, hydrogen-like levels are missing, and such a donor or acceptor shows as charged across the gap. Nor is one in which the host breaks down at an extreme charge, by joining its anions with more holes than the parts bring or by further atoms leaving their sites, though most that have a milder charge's shape do count, as do most pairs with v_O at +2. Such states weren't searched in full. A state's energy is its cell's less the perfect cell's, with its electrons exchanged at the valence band's top and no reservoir for its atoms. Its nearest atoms are in Å from its middle. An atom's moment is the spin in its share of the cell, which can be a neighbour's dangling bond's. A small v is a vacancy.", "notes_with_values_in_HSE06_unless_they_name_another_method": [], "band_gap_eV": {"HSE06": 5.6, "PBE0": 6.32, "r2SCAN": 4.88}, "binding_energies": {"at_fixed_charge": [{"reaction": "Sc_Al(0) + Sc_Al(0) → Sc_Al–Sc_Al(0)", "binding_eV": {"HSE06": -0.01, "PBE0": -0.01, "r2SCAN": -0.01, "r2SCAN_in_the_large_cell": 0.01}}, {"reaction": "Sc_Al(0) + Sc_Al(0) + e⁻ → Sc_Al–Sc_Al(-1)", "binding_eV": {"HSE06": 0.36}}], "by_fermi_level_in_HSE06": [{"fermi_level": "the valence band's top", "reaction": "Sc_Al(0) + Sc_Al(0) → Sc_Al–Sc_Al(0)", "binding_eV": {"HSE06": -0.01}}, {"fermi_level": "mid-gap", "reaction": "Sc_Al(0) + Sc_Al(0) → Sc_Al–Sc_Al(0)", "binding_eV": {"HSE06": -0.01}}, {"fermi_level": "the conduction band's bottom", "reaction": "Sc_Al(0) + Sc_Al(0) + e⁻ → Sc_Al–Sc_Al(-1)", "binding_eV": {"HSE06": 0.36}}], "between_neutral_defects_in_HSE06": {"binding_eV": {"HSE06": -0.01}, "with_their_carriers_in_the_crystal": []}, "further_apart_in_r2SCAN": {"charge": 0, "about": "Some pairings beyond nearest neighbours, on the nearest pair's kinds of site, each relaxed once at its spin, with no search. A negative energy means that it's bound more strongly.", "pairings": [{"sites_apart_Å": 4.37, "energy_above_the_nearest_pair_eV": {"r2SCAN": -0.02}}, {"sites_apart_Å": 4.37, "energy_above_the_nearest_pair_eV": {"r2SCAN": -0.01}}]}}, "stable_charges_in_HSE06": [0, -1], "charge_transition_levels": [{"transition": "(0/-1)", "above_valence_band_eV": {"HSE06": 5.23, "PBE0": 5.61, "r2SCAN": 4.63, "r2SCAN_in_the_large_cell": 4.61}, "below_conduction_band_in_HSE06_eV": 0.37}], "parts_alone": {"Sc_Al": {"stable_charges_in_HSE06": [0], "charge_transition_levels": [], "levels_at_or_just_beyond_an_edge_in_HSE06": [{"transition": "(0/-1)", "above_valence_band_eV": {"HSE06": 5.73, "PBE0": 6.12, "r2SCAN": 5.12, "r2SCAN_in_the_large_cell": 5.1}, "below_conduction_band_in_HSE06_eV": -0.14, "below_conduction_band_in_PBE0_eV": 0.21}]}}, "states": [{"method": "HSE06", "charge": 1, "stable_for_fermi_levels_eV": null, "net_spin_μB": 1, "structure": "One Sc lies on a 4-fold site of Al, with 5 N at 2.00 to 2.80 Å. One Sc lies on a 4-fold site of Al, with 4 N at 2.04 to 2.06 Å. Those two atoms are 3.20 Å apart. Its largest moments, in μB, are 0.65 on N.", "energy_eV": {"HSE06": -3195.818}, "of_which_Kumagai_Oba_correction_eV": 0.344}, {"method": "HSE06", "charge": 0, "stable_for_fermi_levels_eV": [0.0, 5.23], "net_spin_μB": 0, "structure": "One Sc lies on a 4-fold site of Al, with 5 N at 2.03 to 2.88 Å. One Sc lies on a 4-fold site of Al, with 4 N at 2.03 to 2.06 Å. Those two atoms are 3.17 Å apart.", "energy_eV": {"HSE06": -3196.023}, "of_which_Kumagai_Oba_correction_eV": 0, "nearest_atoms": ["Sc 0.80 0.47 -1.28", "Sc -0.80 -0.47 1.28", "N 0.89 0.52 0.77", "N 2.48 -0.55 -1.81", "N 0.77 2.43 -1.81", "N -2.48 0.53 0.68", "N -0.79 -2.42 0.68", "N -0.92 -0.54 -1.75", "N -0.79 -0.46 3.34"], "next_state_found": {"method": "HSE06", "higher_by_eV": {"HSE06": 0.04}, "net_spin_μB": 0, "structure": "One Sc lies on a 4-fold site of Al, with 4 N at 2.01 to 2.07 Å. One Sc lies on a 4-fold site of Al, with 4 N at 2.01 to 2.07 Å. Those two atoms are 3.20 Å apart."}}, {"method": "HSE06", "charge": -1, "stable_for_fermi_levels_eV": [5.23, 5.6], "net_spin_μB": 1, "structure": "One Sc lies on a 4-fold site of Al, with 4 N at 2.03 to 2.12 Å. One Sc lies on a 4-fold site of Al, with 4 N at 2.03 to 2.12 Å. Those two atoms are 2.99 Å apart. Its largest moments, in μB, are 0.30 on Sc and 0.30 on Sc.", "energy_eV": {"HSE06": -3190.792}, "of_which_Kumagai_Oba_correction_eV": 0.042, "nearest_atoms": ["Sc 0.75 -1.29 0.00", "Sc -0.75 1.29 0.00", "N 1.01 0.59 -0.73", "N -2.47 0.40 -0.66", "N -0.89 -2.35 -0.67", "N -0.74 1.39 2.10", "N 0.83 -1.34 2.09", "N 2.51 -2.29 -0.61", "N -0.73 3.32 -0.61"], "next_state_found": {"method": "HSE06", "higher_by_eV": {"HSE06": 0.21}, "net_spin_μB": 1, "structure": "One Sc lies on a 4-fold site of Al, with 4 N at 2.04 to 2.11 Å. One Sc lies on a 4-fold site of Al, with 4 N at 2.04 to 2.14 Å. Those two atoms are 2.96 Å apart. Its largest moments, in μB, are 0.33 on Sc and 0.26 on Sc."}}, {"method": "HSE06", "charge": -2, "stable_for_fermi_levels_eV": null, "net_spin_μB": 2, "structure": "One Sc lies on a 4-fold site of Al, with 4 N at 2.04 to 2.18 Å. One Sc lies on a 4-fold site of Al, with 4 N at 2.03 to 2.17 Å. Those two atoms are 2.85 Å apart. Its largest moments, in μB, are 0.53 on Sc and 0.52 on Sc.", "energy_eV": {"HSE06": -3184.697}, "of_which_Kumagai_Oba_correction_eV": 0.487}], "search": {"charges_tried": [-2, -1, 0, 1, 2], "r2SCAN_relaxations_in_the_small_cell": 276, "r2SCAN_relaxations_in_the_main_cell": 20, "HSE06_relaxations": 11}, "host_crystal": {"lattice": "relaxed in r²SCAN", "primitive_cell_Å": ["3.1066 0.0000 0.0000", "-1.5533 2.6904 0.0000", "0.0000 0.0000 4.9785"], "atoms_Å": ["Al 0.0000 1.7936 0.0010", "Al 1.5533 0.8968 2.4902", "N 0.0000 1.7936 1.9008", "N 1.5533 0.8968 4.3900"], "static_permittivity_in_r2SCAN_xx_yy_zz": [7.7, 7.7, 9.1], "supercells": {"small": {"atoms": 72, "nearest_image_Å": 9.6}, "main": {"atoms": 160, "nearest_image_Å": 12.4, "matrix": [[-4, 0, 0], [1, -2, 2], [2, 5, 0]], "k_point": [0.188, 0.145, 0.25]}, "large": {"atoms": 320, "nearest_image_Å": 15.9}}}, "run_times": ["search of many r²SCAN relaxations, four at a time, in the small cell, 6 runs (72 atoms): 426 to 771 s each on 16 vCPUs (AMD EPYC).", "r²SCAN relaxation, in the main cell, 24 runs: 26 to 156 s each on 8 vCPUs (AMD EPYC).", "HSE06 band edges, in the primitive cell (4 atoms): 8 s on 32 vCPUs (AMD EPYC).", "r²SCAN band edges, in the primitive cell, 2 runs (4 atoms): 6 to 10 s each on 32 vCPUs (AMD EPYC).", "HSE06 relaxation, in the main cell, 12 runs: 5 to 14 s each on one H100.", "r²SCAN relaxation, in the large cell: 29 s on 32 vCPUs (AMD EPYC).", "r²SCAN relaxation, in the large cell, 2 runs: 4 to 6 s each on one H100.", "PBE0 relaxation, in the main cell, 3 runs: 4 to 6 s each on one H100.", "PBE0 band edges, in the primitive cell (4 atoms): 9 s on 32 vCPUs (AMD EPYC)."]}